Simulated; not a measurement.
{"formula": "CaTi4O9", "space_group": "P4/n", "property": "phonon spectrum", "method": {"name": "harmonic phonons by finite displacements in r²SCAN", "program": "The DFT code for the forces and phonopy 4.13 for the dynamical matrices, with our own scripts for the force constants, their interpolation and the sums", "known_error": "In our tests of r²SCAN on insulators without moments, the highest optical frequency at Γ, without any longitudinal shift, was typically 1.3% from the measured one (91 crystals) and the entropy at 298 K 1.2% (62), with nine in ten within about 6 and 4%, but one soft polar mode was 30% too low. Those tests had phonopy's usual interpolation, and not this one, which hasn't been tested against measurement. It's least sure for the softest sound waves, which it can make too stiff or too soft, and so for the displacements, above all in layers, chains or molecules."}, "notes": ["The force constants are from frozen waves at 6 distinct wavevectors, on a superlattice that is at least 9 Å across.", "The LO–TO splitting is from Born charges and ε∞ found by perturbation theory with r²SCAN.", "The optical frequencies at Γ are without the shift of the longitudinal modes.", "On a superlattice under 10 Å across the displacements may be off by 5% or more, since it has few of the long waves on which they rest.", "The sums over the modes are given whether or not the crystal survives to each temperature, and leave out anharmonicity and thermal expansion.", "An instability between the calculated wavevectors could be missed, as could a weak one to a uniform strain.", "The Debye temperature is that of a Debye spectrum with the same mean frequency, and can lie far from the usual one, which rests on the sound waves.", "The remaining notes are on the crystal's structure and ground state.", "In a wide-gap oxide of Ti, V, Nb, Ta, Mo or W, the gap in r²SCAN is typically 0 to 15% below the measured edge of absorption, by our tests."], "caution": "The crystal's structure or ground state is in some doubt; see the notes after the results.", "structure": {"origin_choice": 2, "cell": {"a": 8.44, "c": 4.784}, "sites": [["Ca", "2c", 0.25, 0.25, 0.3318], ["Ti", "8g", 0.0384, 0.657, 0.1445], ["O", "2a", 0.25, 0.75, 0], ["O", "8g", -0.0028, 0.3235, 0.515], ["O", "8g", 0.0434, 0.1452, 0.0067]], "relaxed_in": "r²SCAN", "starting_structure": "a calculated one from the Materials Project"}, "values": {"has_imaginary_modes": false, "highest_frequency_cm-1": 1035, "optical_frequencies_at_gamma_cm-1": [122, 131, 131, 134, 134, 146, 151, 155, 169, 177, 179, 179, 180, 180, 205, 214, 214, 216, 228, 232, 235, 235, 244, 247, 260, 267, 267, 281, 282, 282, 282, 289, 297, 297, 305, 312, 327, 339, 340, 340, 341, 341, 355, 375, 379, 393, 408, 408, 417, 418, 428, 428, 431, 447, 447, 454, 454, 471, 482, 488, 488, 521, 527, 560, 560, 593, 623, 677, 677, 726, 732, 732, 737, 901, 902, 902, 914, 916, 917, 917, 952], "highest_longitudinal_frequency_at_gamma_cm-1": 1035, "frequencies_at_zone_boundary_cm-1": {"X": [56, 56, 84, 84, 128, 128, 143, 143, 148, 148, 167, 167, 175, 175, 186, 186, 205, 205, 212, 212, 217, 217, 232, 232, 242, 242, 260, 260, 270, 270, 275, 275, 279, 279, 285, 285, 297, 297, 312, 312, 335, 335, 340, 340, 353, 353, 383, 383, 391, 391, 413, 413, 426, 426, 431, 431, 455, 455, 465, 465, 475, 475, 512, 512, 545, 545, 580, 580, 633, 633, 695, 695, 731, 731, 747, 747, 901, 901, 910, 910, 916, 916, 940, 940], "M": [72, 72, 107, 107, 114, 114, 127, 127, 150, 150, 170, 170, 177, 177, 201, 201, 205, 205, 214, 214, 222, 222, 233, 233, 243, 243, 247, 247, 274, 274, 275, 275, 290, 290, 297, 297, 305, 305, 309, 309, 320, 320, 335, 335, 337, 337, 375, 375, 390, 390, 406, 406, 423, 423, 449, 449, 455, 455, 474, 474, 474, 474, 506, 506, 540, 540, 584, 584, 661, 661, 676, 676, 737, 737, 738, 738, 899, 899, 904, 904, 931, 931, 932, 932], "Z": [75, 75, 110, 117, 117, 124, 124, 132, 139, 152, 157, 157, 161, 161, 163, 177, 177, 190, 194, 199, 201, 202, 202, 215, 244, 244, 249, 249, 257, 265, 268, 270, 280, 292, 292, 292, 292, 294, 326, 335, 335, 335, 336, 336, 360, 372, 390, 394, 400, 404, 404, 409, 419, 425, 425, 434, 443, 443, 447, 447, 461, 482, 489, 489, 517, 532, 551, 551, 592, 613, 661, 665, 665, 672, 672, 710, 937, 941, 941, 953, 956, 956, 983, 1029], "A": [83, 83, 113, 113, 135, 135, 135, 135, 151, 151, 155, 155, 175, 175, 175, 175, 186, 186, 191, 191, 205, 205, 220, 220, 231, 231, 253, 253, 257, 257, 259, 259, 278, 278, 285, 285, 311, 311, 312, 312, 317, 317, 351, 351, 358, 358, 382, 382, 397, 397, 403, 403, 407, 407, 444, 444, 452, 452, 472, 472, 475, 475, 496, 496, 538, 538, 577, 577, 596, 596, 616, 616, 682, 682, 697, 697, 935, 935, 946, 946, 981, 981, 982, 982], "R": [93, 93, 107, 107, 127, 127, 132, 132, 150, 150, 157, 157, 166, 166, 179, 179, 180, 180, 193, 193, 199, 199, 214, 214, 236, 236, 247, 247, 262, 262, 266, 266, 281, 281, 288, 288, 300, 300, 322, 322, 328, 328, 335, 335, 368, 368, 383, 383, 397, 397, 413, 413, 420, 420, 428, 428, 447, 447, 462, 462, 471, 471, 511, 511, 536, 536, 558, 558, 577, 577, 652, 652, 669, 669, 700, 700, 937, 937, 949, 949, 958, 958, 1001, 1001]}, "dispersion_cm-1": {"(ζ, 0, 0)": {"ζ = 0": [0, 0, 0, 122, 131, 133, 134, 134, 146, 151, 155, 169, 177, 179, 180, 180, 180, 205, 214, 216, 219, 228, 232, 235, 235, 244, 247, 260, 267, 267, 281, 282, 282, 287, 289, 297, 297, 305, 312, 327, 339, 340, 341, 341, 355, 358, 375, 379, 393, 408, 408, 417, 418, 428, 431, 431, 447, 454, 454, 471, 472, 482, 488, 521, 527, 560, 560, 593, 623, 646, 677, 726, 732, 732, 737, 748, 901, 902, 913, 914, 916, 917, 917, 952], "ζ = 1/4*": [28, 43, 64, 105, 115, 134, 134, 147, 151, 153, 158, 163, 174, 181, 183, 183, 196, 203, 211, 215, 222, 223, 227, 232, 237, 246, 251, 262, 265, 274, 275, 280, 284, 286, 291, 293, 295, 300, 307, 320, 325, 336, 343, 349, 351, 364, 369, 389, 390, 404, 406, 412, 418, 422, 431, 441, 451, 455, 462, 463, 479, 480, 490, 523, 533, 554, 569, 587, 625, 644, 681, 715, 728, 733, 745, 748, 900, 905, 906, 913, 914, 917, 928, 948], "ζ = 1/2": [56, 56, 84, 84, 128, 128, 143, 143, 148, 148, 167, 167, 175, 175, 186, 186, 205, 205, 212, 212, 217, 217, 232, 232, 242, 242, 260, 260, 270, 270, 275, 275, 279, 279, 285, 285, 297, 297, 312, 312, 335, 335, 340, 340, 353, 353, 383, 383, 391, 391, 413, 413, 426, 426, 431, 431, 455, 455, 465, 465, 475, 475, 512, 512, 545, 545, 580, 580, 633, 633, 695, 695, 731, 731, 747, 747, 901, 901, 910, 910, 916, 916, 940, 940]}, "(ζ, ζ, 0)": {"ζ = 0": [0, 0, 0, 122, 131, 133, 134, 134, 146, 151, 155, 169, 177, 179, 180, 180, 180, 205, 214, 216, 219, 228, 232, 235, 235, 244, 247, 260, 267, 267, 281, 282, 282, 287, 289, 297, 297, 305, 312, 327, 339, 340, 341, 341, 355, 358, 375, 379, 393, 408, 408, 417, 418, 428, 431, 431, 447, 454, 454, 471, 472, 482, 488, 521, 527, 560, 560, 593, 623, 646, 677, 726, 732, 732, 737, 748, 901, 902, 913, 914, 916, 917, 917, 952], "ζ = 1/4*": [40, 64, 77, 110, 112, 121, 131, 145, 151, 153, 163, 165, 174, 180, 188, 192, 197, 207, 213, 213, 218, 226, 231, 232, 233, 242, 251, 260, 268, 272, 274, 279, 285, 290, 292, 293, 296, 298, 310, 317, 325, 334, 339, 342, 347, 361, 373, 385, 386, 399, 402, 413, 419, 425, 433, 443, 448, 460, 469, 473, 476, 477, 490, 519, 538, 547, 576, 584, 630, 653, 677, 706, 729, 731, 745, 746, 900, 904, 904, 908, 918, 925, 927, 945], "ζ = 1/2": [72, 72, 107, 107, 114, 114, 127, 127, 150, 150, 170, 170, 177, 177, 201, 201, 205, 205, 214, 214, 222, 222, 233, 233, 243, 243, 247, 247, 274, 274, 275, 275, 290, 290, 297, 297, 305, 305, 309, 309, 320, 320, 335, 335, 337, 337, 375, 375, 390, 390, 406, 406, 423, 423, 449, 449, 455, 455, 474, 474, 474, 474, 506, 506, 540, 540, 584, 584, 661, 661, 676, 676, 737, 737, 738, 738, 899, 899, 904, 904, 931, 931, 932, 932]}, "(0, 0, ζ)": {"ζ = 0": [0, 0, 0, 122, 131, 131, 134, 134, 146, 151, 155, 169, 177, 179, 179, 180, 180, 205, 214, 214, 228, 232, 235, 235, 241, 245, 247, 262, 267, 267, 281, 282, 282, 282, 289, 297, 297, 306, 312, 327, 340, 340, 340, 341, 341, 355, 375, 379, 393, 408, 408, 417, 418, 428, 428, 431, 447, 447, 454, 454, 471, 488, 488, 513, 521, 548, 560, 560, 593, 624, 677, 677, 726, 732, 732, 737, 901, 902, 902, 913, 917, 917, 952, 1035], "ζ = 1/4*": [48, 48, 59, 116, 116, 137, 141, 143, 143, 152, 153, 159, 163, 163, 173, 173, 176, 197, 208, 208, 209, 210, 231, 235, 244, 244, 255, 260, 261, 261, 275, 277, 280, 281, 281, 300, 302, 302, 323, 334, 334, 336, 337, 338, 338, 366, 381, 387, 397, 405, 405, 414, 416, 427, 427, 434, 445, 445, 452, 452, 466, 489, 489, 502, 519, 538, 556, 556, 592, 618, 669, 669, 691, 698, 698, 718, 922, 927, 927, 937, 937, 937, 968, 1032], "ζ = 1/2": [75, 75, 110, 117, 117, 124, 124, 132, 139, 152, 157, 157, 161, 161, 163, 177, 177, 190, 194, 199, 201, 202, 202, 215, 244, 244, 249, 249, 257, 265, 268, 270, 280, 292, 292, 292, 292, 294, 326, 335, 335, 335, 336, 336, 360, 372, 390, 394, 400, 404, 404, 409, 419, 425, 425, 434, 443, 443, 447, 447, 461, 482, 489, 489, 517, 532, 551, 551, 592, 613, 661, 665, 665, 672, 672, 710, 937, 941, 941, 953, 956, 956, 983, 1029]}}, "density_of_states": {"bin_width_cm-1": 100, "percent_of_modes": [3, 19, 22, 15, 16, 7, 6, 3, 0, 9, 0]}, "mean_frequency_cm-1": 397, "mean_frequency_by_element_cm-1": {"Ca": 213, "Ti": 346, "O": 440}, "debye_temperature_of_the_mean_frequency_K": 761, "widest_gap_cm-1": 150, "branch_groups": [{"branches": 76, "range_cm-1": [0, 749], "kinetic_energy_percent": {"O": 63, "Ti": 29}}, {"branches": 8, "range_cm-1": [899, 1035], "kinetic_energy_percent": {"O": 75, "Ti": 25}}], "zero_point_energy_meV_per_atom": 73.8, "vibrational_free_energy_meV_per_atom": {"50 K": 74, "100 K": 73, "200 K": 65, "298 K": 50, "600 K": -29, "1000 K": -189}, "vibrational_entropy_J_per_K_mol_atoms": {"50 K": 0.8, "100 K": 3.7, "200 K": 11.0, "298 K": 17.5, "600 K": 32.0, "1000 K": 44.0}, "isochoric_heat_capacity_J_per_K_mol_atoms": {"50 K": 2.0, "100 K": 6.9, "200 K": 14.3, "298 K": 18.3, "600 K": 22.7, "1000 K": 24.1}, "isochoric_specific_heat_at_298_K_J_per_g_K": 0.682, "mean_on_site_force_constant_N_per_m": {"Ca": 122, "Ti": 488, "O": 237}, "rms_displacement_along_one_axis_at_298_K_Å": {"Ca": 0.086, "Ti": 0.075, "O": 0.093}, "rms_displacement_along_one_axis_at_0_K_Å": {"Ca": 0.048, "Ti": 0.04, "O": 0.059}, "rms_displacement_by_axis_at_298_K_Å": {"Ca": {"c": 0.093, "perpendicular to c": 0.082}, "Ti": {"c": 0.092, "perpendicular to c": 0.064}, "O": {"c": 0.101, "perpendicular to c": 0.089}}}, "ground_state": {"method": "r²SCAN", "program": "dft", "energy_above_hull_meV_per_atom": 114, "magnetic_order": "none"}, "notes_on_the_results": {"notes": ["For the interpolation, each force constant, apart from the dipoles' part, which is summed by Ewald's method, is shared among its pair's periodic images, with weights that fall as the seventh power of their distance, and the shares are then adjusted to meet Born and Huang's conditions of rotational invariance and zero stress. That leaves the modes at the superlattice's own wavevectors as they were calculated.", "The zone's boundary is listed only where a wave doubles the cell. The softest mode there has 51% of its kinetic energy on Ti, 38% on O and 11% on Ca, and moves the atoms mostly along c.", "The dispersion's lines are in the reciprocal axes of the conventional cell, and run from Γ up to the wave that doubles the primitive cell. A point with * is interpolated, which is least sure for the lowest branches, and can make a real mode imaginary, or an imaginary one real. At ζ = 0 the longitudinal modes have their shift for that direction. On a superlattice under 10 Å across, a low mode with * can be off by half or more, as one was in our test of HfVGe.", "The remaining notes are on the crystal's structure and ground state.", "Another structure of this formula, one built by analogy in space group Pmmn, lies 83 meV per atom below the crystal."]}, "run_times": {"this_property": ["r²SCAN single point (28 atoms, 64 k-points): 28 s on 4 vCPUs (AMD EPYC).", "r²SCAN single point, 97 runs: from 18 s (28 atoms, 64 k-points) to 2.2 min (56 atoms, 32 k-points) on 16 vCPUs (AMD EPYC), summing to 68 min.", "r²SCAN DFPT permittivity and Born charges with their ground state (28 atoms, 24 k-points, further k-points of its own for the field's response): 18 s on 16 vCPUs (AMD EPYC).", "phonopy, phonon spectrum and thermal properties from given force constants (28 atoms): 13 s on 4 vCPUs (Intel Xeon).", "phonopy, phonon spectrum and thermal properties from given force constants (28 atoms): 51 s on 1 vCPU (Intel Xeon).", "phonopy, phonon density of states from given force constants (28 atoms): 12 s on 1 vCPU (Intel Xeon).", "phonopy, phonon dispersion from given force constants (28 atoms): 1 s on 1 vCPU (Intel Xeon).", "Together these used 18 vCPU-hours."]}}